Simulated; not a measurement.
{"formula": "CdC4N2H4Cl2", "space_group": "C2/m", "property": "point defect", "of": {"defect": "S on Cl's site"}, "method": {"name": "r²SCAN+rVV10 supercell at one k-point, searched from several starting structures in PBEsol, corrected for its size, and set against HSE06's band edges", "program": "VASP 6.6.1, with our DFT code for the band edges and the permittivity, and pydefect 0.10.1 for the correction", "known_error": "Twenty-four acceptors' levels were 0.26 eV from measured ones on average, and mostly too deep; formation energies were 0.5 eV off for Schottky and Frenkel pairs, nearly all in halides, and a like calculation of neutral oxygen vacancies was 0.8 eV off."}, "notes": ["Charges from +3 to −1 were calculated, in a supercell of 78 atoms whose images lie 9.9 Å apart. There, at one mean-value k-point, away from Γ, VASP relaxed 21 defect structures with PBEsol, and then, with r²SCAN+rVV10, the best at each charge that the defect held. A relaxation stops, often at its first step in the second functional, once it is predicted to gain under 4 meV more in the first or 8 meV in the second, and that gain is counted. One that runs out of steps may have up to 50 meV left. The size correction (after Kumagai and Oba) uses a static permittivity of 4.3 to 5.3 by axis.", "Only the nearest neighbours are listed, so longer bonds may be left out.", "The remaining notes are on the crystal's structure and ground state.", "The gap in r²SCAN+rVV10 is typically 20 to 30% too narrow, by our tests."], "caution": "Some of these results are doubtful; see the notes after them.", "values": {"stable_charges": null, "transition_levels": null, "formation_energy_with_fermi_level_at_valence_band_top_eV": null, "formation_energy_with_fermi_level_in_mid_gap_eV": null}, "structure": {"cell": {"a": 11.722, "b": 7.524, "c": 3.725, "beta": 94.37}, "sites": [["Cd", "2a", 0, 0, 0], ["C", "8j", 0.0912, 0.4078, 0.9104], ["N", "4g", 0, 0.3164, 0], ["H", "8j", 0.1647, 0.3332, 0.8348], ["Cl", "4i", 0.1578, 0, 0.537]], "relaxed_in": "r²SCAN+rVV10", "starting_structure": "a measured one from the Crystallography Open Database"}, "ground_state": {"method": "r²SCAN+rVV10", "program": "our DFT code", "energy_above_hull_meV_per_atom": 196, "magnetic_order": "none"}, "notes_on_the_results": {"notes": ["The band edges are HSE06's, by our DFT code, 3.8 eV apart. Aligned by the mean electrostatic potential, HSE06's valence-band top lies 0.56 eV below r²SCAN+rVV10's, and its conduction-band bottom 0.48 eV above r²SCAN+rVV10's, whose gap is 2.81 eV with the supercell's settings. Unless it is said below, a deep level stays put while those edges move, so its depth changes by that edge's shift.", "The defect's levels aren't settled, since at a charge of +3 the whole cell rearranged. Started from the same rearrangement, the perfect supercell gains nothing that matters in PBEsol, so the rearrangement is the defect's own, and reaches too far for this cell.", "The study goes on without counting those runs of the defect, so none of the numbers below is settled. As the Fermi level rises through the gap, the defect's charge goes from +2 to +1, then 0, then −1. (+2/+1) lies 0.31 eV above the valence-band top and 3.54 eV below the conduction-band bottom. (+1/0) lies 0.69 eV above the valence-band top and 3.16 eV below the conduction-band bottom. (0/−1) lies 2.36 eV above the valence-band top and 1.49 eV below the conduction-band bottom. A missing state could only deepen the acceptor level.", "At a charge of −1, it has 2 Cd at 2.47 Å and 4 H at 2.72 to 2.78 Å, where Cl had 2 Cd at 2.62 Å and 4 H at 2.74 to 2.87 Å. At a charge of 0, with one unpaired electron and 92% of the atoms' spin on one S, it has 2 Cd at 2.61 Å and 4 H at 2.74 to 2.91 Å, where Cl had 2 Cd at 2.62 Å and 4 H at 2.74 to 2.87 Å. At a charge of +1, it has 1 Cl at 2.06 Å and 2 Cd at 2.48 Å, where Cl had 2 Cd at 2.62 Å and 4 H at 2.74 to 2.87 Å (of which 4 H are now 3.30 to 4.34 Å away), and lies 1.8 Å off the site. At a charge of +2, with one unpaired electron and 87% of the atoms' spin on one S and one Cl, it has 1 N at 1.72 Å, 1 Cd at 2.53 Å and 1 H at 2.64 Å, where Cl had 2 Cd at 2.62 Å and 4 H at 2.74 to 2.87 Å (of which 1 Cd is now 3.10 Å away and 3 H are now 3.89 to 4.43 Å away), and lies 1.6 Å off the site, and one Cd atom has moved 0.9 Å away from the defect's site.", "Formation energy, not settled: 2.03 eV with the Fermi level in mid-gap (1.03 eV at the valence-band top and 0.54 eV at the conduction-band bottom), with chemical potentials, counted from the elements at 0 K, of −0.77 eV for S and −1.74 eV for Cl, in equilibrium with solid CdCl₂ from the Materials Project, solid Cd(NH₃)₂Cl₂ from the Materials Project, solid CdS from the Materials Project and solid NH₄CdCl₃ from the Materials Project. By these energies the crystal can't form from Cl₂, H₂ and N₂ at 1000 K and 1 bar (−1.20 eV for Cl, −0.71 eV for H and −1.03 eV for N), so, of the growths that its competing phases allow, the one that needs the least of those gases is taken, whether or not it is the best. These energies put the crystal 194 meV per atom above its competing phases of other formulas, so it is taken as level with them, which narrows the chemical potentials' range or fixes them.", "At a charge of −1 the defect can capture a hole from the valence-band top, which frees 2.36 eV. Its luminescence isn't settled, since its levels aren't, so these numbers are only for information. The atoms then move, by 3.4 amu^½ Å in mass-weighted distance, and give 0.55 eV to phonons, so the emission peaks at 1.81 eV. Of that relaxation, 0.22 eV is the correction for the cell's size, mostly for the ions' polarisation beyond it. The motion and its forces are only those within the cell. By the forces that set off that motion, the phonons' mean energy is 47 meV, and so the Huang–Rhys factor is 12. That makes the band 0.38 eV wide at half its height in the cold, and 0.44 eV at 300 K. The two states' parabolas cross 1.5 eV up, which is the classical barrier to capture without light. Any error in HSE06's gap passes into these energies.", "At a charge of +3 at least one starting structure didn't settle, or rearranged the whole cell, and is left out.", "These further numbers aren't settled. Another state at a charge of +3 isn't counted, since the whole cell rearranged. If it is counted, then by r²SCAN+rVV10's own states, at +3, +2, +1, 0 and −1, the uncounted state at a charge of +3 misses being stable by 0.49 eV."]}, "run_times": {"this_property": ["Our DFT code, r²SCAN single point, 2 runs (13 atoms): 7 s (54 k-points) and 14 s (240 k-points) on 4 vCPUs (AMD EPYC).", "Our DFT code, r²SCAN single point with band energies (13 atoms, 54 k-points, bands at 118 k-points): 6 s on 16 vCPUs (AMD EPYC).", "Our DFT code, r²SCAN single point with band energies, 2 runs (13 atoms, 54 k-points): 6 s (bands at 35 k-points) and 6 s (bands at 15 k-points) on 4 vCPUs (AMD EPYC).", "Our DFT code, HSE06 single point with band energies (13 atoms, 54 k-points, bands at 4 k-points): 40 s on 16 vCPUs (Intel Xeon).", "Our DFT code, r²SCAN single point with band energies (13 atoms, 135 k-points, bands at 4 k-points): 11 s on 4 vCPUs (AMD EPYC).", "Our DFT code, r²SCAN DFPT Γ-point phonons, permittivity and Born charges with their ground state (13 atoms, 54 k-points, further k-points of its own for the field's response): 19 s on 16 vCPUs (AMD EPYC).", "pydefect, finite-size charge corrections, 29 runs: 1 to 4 s each on 4 vCPUs, summing to 74 s.", "Its runs, timed or not, include those on the perfect crystal, and any on an element, but not those behind its hull of competing phases."]}}